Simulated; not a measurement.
{"material": "amorphous Y₀.₆Si₀.₄O₁.₇ on Ga₂AsP", "family": "amorphous insulators on silicon, germanium and other cubic channels", "design": {"channel": "Ga2AsP", "host": "Y", "guest": "Si", "share": 0.4, "nitrogen": 0}, "what": "band alignment of amorphous Y₀.₆Si₀.₄O₁.₇ and Ga₂AsP(001), as the mean of 10 stacks", "method": "A stack is periodic, with two abrupt interfaces on Ga₂AsP(001), and has no native oxide, interlayer, hydrogen or fixed charge. Both of the channel's faces end in Ga. The insulator has just enough extra anions to take the electrons of the faces' cut bonds. The channel is an unstrained, ordered cell of eight atoms, and not a random alloy. The insulator was melted and quenched between the faces by the learned potential PET-MAD, with every mass set to 25 u, under restraints that keep the channel whole, its back bonds free of anions, the anions apart and the film unpolarised. Then r²SCAN relaxed it for up to about eight steps at one k-point, with the channel's inner planes held, and lined up the two sides by the potentials at their atoms. The insulator's edges are medians over 6 cells of the glass alone, which PET-MAD quenched and r²SCAN relaxed. They are from PBE0 with 1/ε∞ of exact exchange, in one snapshot of PET-MAD's zero-point and 300 K vibrations. The channel's edges are HSE06's at r²SCAN's lattice, with the valence edge raised as spin–orbit coupling raises r²SCAN's. The code is our DFT code, but for the channel's lattice and spin–orbit shift and the glass's ε∞, which are VASP's. The optical permittivity is from r²SCAN in VASP.", "check_against_measurements": {"summary": "This method failed its check, against internal photoemission from one group on 12 channels and photoemission from seven groups on silicon. Between channels, a change in the insulator's conduction edge over the channel's valence edge was 0.68 eV off (root mean square), where 0.5 was allowed and predicting no change gives 0.70. A change of insulator was 0.69 eV off for electrons, against 0.64, and 0.87 for holes, against 0.92. Without silica, both were about twice as far off as predicting no change. Against internal photoemission, the conduction edges of insulators other than silica lay 0.5 eV too low on silicon, on average, and 0.5 eV too high on germanium. Barriers for holes were 0.7 eV too high on average, and Al₂O₃'s and HfO₂'s on silicon 0.9 to 2.3 eV too high. Nine of the alloy channels weren't compared, SiGe among them. The channel's gap, which the barrier for electrons subtracts, is unchecked, as are the density, the permittivity and the bonds.", "properties": {}}, "caveats": ["The potential feels no long-range field, and it sets where the ions near the interface end up, and so the interface's dipole. Melting eight pairs again in r²SCAN moved their mean barriers by up to 0.7 eV, and the standard errors leave that out.", "A stack has a gap if r²SCAN gives it over 0.3 eV at its one k-point. The others are averaged in, and the mean is unsound if they are the majority.", "By our own rule, a cell is partly crystallised if its cations' strongest Bragg peak is over half a perfect crystal's. Glassy ones have 0.15 to 0.4 of it, and some lie between.", "The hybrid's gaps of these glasses can miss those of real films by about 2 eV either way. Silica's is 9.9 eV against a measured 8.9 (Afanas'ev and Stesmans, 2000)."], "percent_of_stacks_with_a_gap": 100.0, "channel_gap_ev": 1.815, "values": {"electron_barrier_ev": 2.243, "hole_barrier_ev": 2.848, "insulator_gap_ev": 6.907, "density_g_cm3": 4.061, "optical_permittivity": 3.127}, "standard_errors_of_sampling": {"electron_barrier_ev": 0.135, "hole_barrier_ev": 0.132, "insulator_gap_ev": 0.082, "density_g_cm3": 0.034, "optical_permittivity": 0.029}, "standard_deviation_between_stacks_ev": 0.364, "with_the_glass_edges_from": {"r2scan": {"electron_barrier_ev": 1.522, "hole_barrier_ev": 1.453}, "hse06": {"electron_barrier_ev": 1.81, "hole_barrier_ev": 2.223}, "dielectric_dependent_pbe0_at_rest": {"electron_barrier_ev": 2.367, "hole_barrier_ev": 3.046}}, "partly_crystallised_but_counted_with_the_rest": {"stacks": "0 of 10", "cells_of_the_glass": "0 of 6"}, "definitions": "The barrier for holes is the channel's valence edge less the insulator's, and that for electrons is the insulator's conduction edge less the channel's. By our own rule, the glass's valence edge passes over one filled level for every 20 anions, which in oxides usually puts it 0.2 to 0.7 eV under the highest, and with nitrogen can put it further. Its conduction edge passes over up to as many empty levels that are spread over fewer than ten atoms.", "run_times": ["r²SCAN and HSE06 on the channel's crystal in our DFT code (8 atoms): 49 s on 16 vCPUs (AMD EPYC).", "melt, quench and vibrations of the glass with PET-MAD, 6 runs (108 atoms): 786 to 2,354 s each on 4 vCPUs (AMD EPYC, Intel Xeon).", "r²SCAN relaxation of the glass in our DFT code, 6 runs (108 atoms): 112 to 362 s each on 16 vCPUs (AMD EPYC, Intel Xeon).", "levels of the glass in our DFT code, once with HSE06 and twice with dielectric-dependent PBE0, 6 runs (108 atoms): 221 to 355 s each on 16 vCPUs (AMD EPYC, Intel Xeon).", "melt and quench of the insulator on the channel with PET-MAD, 10 runs (227 atoms): 873 to 2,017 s each on 16 vCPUs (AMD EPYC).", "r²SCAN relaxation of the stack in our DFT code, 10 runs (227 atoms): 156 to 413 s each on 16 vCPUs (AMD EPYC, Intel Xeon)."]}